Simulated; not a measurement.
{"formula": "BaCu(TeO3)2", "space_group": "C2/c", "property": "refractive index and optical absorption", "method": {"name": "r²SCAN by independent particles, moved to HSE06's gap, without excitons, local fields, phonons or spin–orbit coupling", "program": "dft", "known_error": "We have no test on magnets, and in our tests on 54 other crystals with direct gaps over 1.2 eV, it missed the refractive index measured below the gap by 3% on average."}, "notes": ["The onsets share the error of HSE06's gap. In our tests on nine magnetic oxides of copper, HSE06's gap was always wider than the measured one, by 1.4 eV on average.", "The remaining notes are on the crystal's structure and ground state.", "r²SCAN binds monovalent Cu in oxides too weakly against divalent Cu and the metal, by about 0.1 eV for each Cu atom in our test against measurement. So it makes Cu₂O unstable against CuO and Cu, though the real one is stable.", "r²SCAN can choose the wrong magnetic order, or give one to a crystal that really has none."], "caution": "Some of these results are doubtful; see the notes after them.", "structure": {"cell": {"a": 8.372, "b": 5.297, "c": 16.097, "beta": 90.08}, "sites": [["Ba", "4e", 0, 0.0359, 0.25], ["Cu", "4a", 0, 0, 0], ["Te", "8f", 0.1519, 0.4985, 0.4153], ["O", "8f", 0.0503, 0.187, 0.9016], ["O", "8f", 0.0342, 0.2964, 0.0709], ["O", "8f", 0.1882, 0.4373, 0.3042]], "relaxed_in": "r²SCAN", "starting_structure": "a calculated one from the Open Quantum Materials Database"}, "values": {"refractive_index_at_long_wavelengths": 1.86, "electronic_permittivity": 3.46, "refractive_index_at_589_nm": 1.9, "refractive_index_at_589_nm_by_polarisation": {"at 35° from a": 1.8, "at 35° from c": 1.94, "along b": 1.95}, "birefringence_at_long_wavelengths": 0.128, "birefringence_at_589_nm": 0.146, "abbe_number": 32, "onset_of_direct_absorption_at_1_per_μm_eV": 3.92, "onset_above_band_gap_eV": 0.0, "onset_of_direct_absorption_at_10_per_μm_eV": 3.94, "direct_absorption_at_589_nm_per_μm": 0, "efficiency_of_an_ideal_solar_cell_0.5_μm_thick_by_direct_absorption_percent": 0.1}, "ground_state": {"method": "r²SCAN", "program": "dft", "energy_above_hull_meV_per_atom": 21, "magnetic_order": "antiferromagnetic"}, "notes_on_the_results": {"notes": ["Every transition is moved up by 2.10 eV, which makes the least direct gap 3.92 eV, as in HSE06. That is also its band gap.", "The transition across r²SCAN's least direct gap is weak: its Kane energy 2|p|²/m is 0.06 eV, as a mean over polarisations. Several states lie at each end, and the Kane energy is summed over those at one end. The first transition at that point whose mean Kane energy is 1 eV or more lies 2.40 eV higher. But absorption is strong just above that gap, so the transition across the least direct gap doesn't describe the edge.", "Some polarisation reaches 1 per μm at 3.92 eV, but from 4.04 to 4.39 eV none does, and only at 5.27 eV do they all. The first polarisation lies along b and the last at 23° from a, 88° apart. In between, the strongest absorption falls back to 0.00 per μm, at 4.17 eV.", "Up to 11 eV, the mean ε₂, smoothed, has peaks of 3.7 at 7.5 eV and 4.0 at 8.5 eV.", "The shift exceeds the gap that it corrects, so the strength of the absorption near the edge is uncertain. Where that absorption is strong, the index is uncertain too, even at long wavelengths. In a magnet one shift for all transitions is crude, and those within an ion's own shell, which colour many such crystals, are missing. Local fields, which are strong in a molecule or a molecular ion, would lower the index most along its bonds, and can halve the birefringence. If p, d or f levels of Te form a band edge, spin–orbit coupling mixes them, which can brighten a weak or forbidden transition, though not one that parity forbids, and can shrink the spread between polarisations.", "A weaker band lies below the main absorption, and the onset at 1 per μm may be either's.", "The remaining notes are on the crystal's structure and ground state.", "Without a U, the gap in r²SCAN of a compound with moments on an open d shell can be several times too narrow."]}, "run_times": {"this_property": ["HSE06 single point with band energies (40 atoms, 8 k-points, bands at 5 k-points, spin-polarised): 2.2 min on 32 vCPUs (AMD EPYC).", "r²SCAN single point with independent-particle optics, 2 runs (40 atoms, 60 k-points, spin-polarised): 2.2 min (1 k-point for the optics, 81 empty bands) and 86 min (161 empty bands) on 16 vCPUs (AMD EPYC).", "Together these used 25 vCPU-hours."]}}